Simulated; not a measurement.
{"material": "P6₃/mmc Er(10-10) on Pnma Ni₂Si(100)", "family": "joints between two conductors", "design": {"substrate": "Ni2Si", "film": "Er", "fit": 1}, "method": "One abrupt interface between two stoichiometric slabs in vacuum, at 0 K, with the film strained to the substrate. Indices are on the axes of each space group's standard setting. Each crystal was relaxed beforehand in r²SCAN+rVV10 in VASP. The learned potential PET-MAD ranked its faces and endings, and with D3 chose the arrangement, and but for magnetic metals and some other magnets set the film's thinning and inner displacements and each slab's far face, which DFT holds as they are. r²SCAN+rVV10 in our DFT code (PAW, 480 eV, dipole correction) relaxed up to 6 Å on each side of the interface, and the same atoms of each slab alone, for up to three pairs of endings. The values are those of the pair with the highest work of separation less the cost of its two cuts, which is the potential's less what the bare slabs gain in DFT.", "check_against_measurements": {"summary": "The works were compared with published values for 30 pairs. The 6 pairs of solid elements, whose values rest on estimated surface energies, were 0.27 J/m² off (root mean square), but the 24 of a metal on a carbide, nitride or boride, mostly measured as liquid drops and then raised by 28% (the median by which the solid metals' calculated surface energies exceed their liquids' measured surface tensions), were 1.3 J/m² too high on average, and their differences hardly beat predicting none (1.15 against 1.26 J/m²). The work functions of 41 faces, nearly all of elements, were 0.31 eV off, and 0.11 eV too low on average. Works between other compounds, and the distance, are unchecked. About a fifth of the library was added after this comparison: most of its magnets, ordered alloys and semimetals, every crystal of over 24 atoms, and those with Pr, Nd or a noble gas.", "properties": {"work of separation": {"bar": "missed, with an error in a change of 1.18 J/m², against a bar of 0.45 and 1.44 for predicting no change", "least_change_taken_as_resolved": "1.45 J/m²"}, "contact potential": {"bar": "missed, with an error in a change of 0.41 eV, against a bar of 0.30 and 0.82 for predicting no change", "least_change_taken_as_resolved": "0.45 eV"}}}, "known_limit": "Where our DFT code holds a lanthanide's 4f shell in the core, it uses pslibrary's PAW files with an added f projector. That projector was set by agreement with VASP, so a repeat in VASP isn't wholly independent.", "warnings": ["The 4f electrons of Er are held in the core, as for a trivalent atom, by pslibrary's PAW files with an added f projector that was set by agreement with VASP.", "Nothing tests how far the two crystals would react in time, or whether this interface could be grown. Other faces, endings or oxygen contents can give very different values."], "caution": "Some of these results are doubtful; see the notes after them.", "substrate": {"formula": "Ni2Si", "space_group": "Pnma", "lattice_lengths_A": [4.913, 3.698, 6.996], "face": "(100)", "cells_in_the_ending": 1, "outer_planes_before_relaxing": "NiSi, NiSi at 0.7 Å, Ni at 1.4 Å, Ni at 1.8 Å", "on_the_relaxed_bare_face": "each element's outermost atom lies at a depth of 0.0 Å for Si and 0.0 Å for Ni", "bare_work_function_eV": 4.66}, "film": {"formula": "Er", "space_group": "P6_3/mmc", "lattice_lengths_A": [3.568, 3.568, 5.516], "face": "(10-10)", "cells_in_the_ending": 1, "outer_planes_before_relaxing": "Er, Er at 1.0 Å", "note": "The lattice lengths are the unstrained crystal's, and the bare levels the strained film's.", "bare_work_function_eV": 3.56}, "fit": "4 cells of Er(10-10) on 3 of Ni₂Si(100), with [1-210] along [001], in 77.6 Å² and 122 atoms; the film is strained by +0.5% and −2.0% in the plane and +0.4% along its normal", "values": {"work_of_separation_J_per_m2": 3.75, "shortest_distance_across_A": 2.62, "contact_potential_eV": -1.11}, "standard_errors": {"work_of_separation_J_per_m2": 0.06, "contact_potential_eV": 0.09, "shortest_distance_across_A": 0.11}, "definitions": {"work_of_separation_J_per_m2": "The energy to part the interface into two relaxed slabs, with the film still strained.", "shortest_distance_across_A": "The shortest distance between an atom of the substrate and one of the film.", "contact_potential_eV": "The film's work function less the substrate's, on the bare faces that join.", "standard_errors": "Rough allowances for tied endings, a field in a slab, charge in r²SCAN's bands or a semimetal's gap on the k-mesh. They aren't statistical, and leave out the method's own error."}, "search": ["the learned potential PET-MAD, with D3's dispersion, relaxed 30 placings of 3 pairs of endings, and has a work of separation of 3.73 J/m² for this one", "Ni₂Si ends, before relaxing and in one cell of its face, in NiSi, NiSi at 0.7 Å, Ni at 1.4 Å, Ni at 1.8 Å", "Er ends, before relaxing and in one cell of its face, in Er, Er at 1.0 Å", "the potential has no spin, and was given Y in place of Er"], "other_endings": ["in the same DFT with Ni₂Si ending in Ni, NiSi at 0.7 Å, NiSi at 1.3 Å, Ni at 2.0 Å, which ranks 0.03 J/m² behind: contact potential −1.28 eV and work of separation 3.62 J/m², with a bare work function of 4.84 eV for Ni₂Si and Er–Ni nearest across (its joined cell's furthest atom, of Er, moved 0.65 Å)", "in the same DFT with Ni₂Si ending in Ni, Ni at 0.4 Å, NiSi at 1.1 Å, NiSi at 1.7 Å, which ranks 0.07 J/m² behind: contact potential −1.04 eV and work of separation 3.67 J/m², with a bare work function of 4.59 eV for Ni₂Si and Er–Ni nearest across (its joined cell's furthest atom, of Si, moved 0.60 Å)", "another pair of endings ties with the first, in this ranking or in the potential's alone, so its values could have come first"], "bonding": "shortest distance across 2.62 Å (Er–Ni, the film's atom first); contacts within 1.17 times their covalent radii and 0.7 Å of both atoms' shortest: Er–Ni 24.5 per nm² at 2.62–3.24 Å, Er–Si 24.5 per nm² at 2.78–3.17 Å", "structure": {"cell_A": [[0.0, 6.996, 0.0], [-11.094, 0.0, 0.0], [0.0, 0.0, 38.4]], "symbols": "Ni Ni Ni Si Si Ni Ni Ni Ni Si Si Ni Ni Ni Ni Si Si Ni Ni Ni Ni Si Si Ni Ni Ni Ni Si Si Ni Ni Ni Ni Si Si Ni Ni Ni Ni Si Si Ni Ni Ni Ni Si Si Ni Ni Ni Ni Si Si Ni Ni Ni Ni Si Si Ni Ni Ni Ni Si Si Ni Ni Ni Ni Si Si Ni Ni Ni Ni Si Si Ni Ni Ni Ni Si Si Ni Ni Ni Ni Si Si Ni Er Er Er Er Er Er Er Er Er Er Er Er Er Er Er Er Er Er Er Er Er Er Er Er Er Er Er Er Er Er Er Er", "substrate_atoms": 90, "positions_from_the_learned_potential_A": [[-4.62, 1.72, 7.43], [-6.47, 4.98, 7.72], [-6.47, 0.44, 8.48], [-6.47, 2.74, 8.27], [-4.62, 6.19, 8.36], [-4.62, 3.92, 8.97], [-4.62, 1.5, 9.75], [-6.47, 5.51, 10.08], [-6.47, 3.04, 10.64], [-6.47, 0.74, 10.86], [-4.62, 4.26, 11.24], [-4.62, 6.54, 11.5], [-4.62, 2.03, 12.12], [-6.47, 4.94, 12.51], [-6.47, 0.42, 13.13], [-6.47, 2.7, 13.32], [-4.63, 6.2, 13.76], [-4.63, 3.91, 13.93], [-4.64, 1.46, 14.53], [-6.5, 5.47, 14.92], [-6.46, 3.03, 15.62], [-6.49, 0.74, 15.75], [-4.62, 4.21, 16.23], [-4.62, 6.54, 16.21], [-4.56, 1.93, 17.03], [-6.42, 5.07, 17.37], [-6.52, 0.45, 18.06], [-6.43, 2.81, 18.11], [-4.6, 6.15, 18.44], [-4.48, 3.87, 18.64], [-0.92, 1.72, 7.43], [-2.77, 4.98, 7.72], [-2.77, 0.44, 8.48], [-2.77, 2.74, 8.27], [-0.92, 6.19, 8.36], [-0.92, 3.92, 8.97], [-0.92, 1.5, 9.75], [-2.77, 5.51, 10.08], [-2.77, 3.04, 10.64], [-2.77, 0.74, 10.86], [-0.92, 4.26, 11.24], [-0.92, 6.54, 11.5], [-0.93, 2.03, 12.12], [-2.77, 4.94, 12.51], [-2.77, 0.42, 13.13], [-2.77, 2.7, 13.32], [-0.92, 6.2, 13.75], [-0.92, 3.91, 13.93], [-0.91, 1.46, 14.53], [-2.78, 5.45, 14.9], [-2.77, 3.04, 15.6], [-2.77, 0.74, 15.69], [-0.92, 4.21, 16.23], [-0.92, 6.54, 16.21], [-0.98, 1.92, 17.03], [-2.77, 5.03, 17.32], [-2.77, 0.39, 17.99], [-2.77, 2.5, 18.6], [-0.94, 6.15, 18.44], [-1.07, 3.87, 18.65], [-8.32, 1.72, 7.43], [-10.17, 4.98, 7.72], [-10.17, 0.44, 8.48], [-10.17, 2.74, 8.27], [-8.32, 6.19, 8.36], [-8.32, 3.92, 8.97], [-8.32, 1.5, 9.75], [-10.17, 5.51, 10.08], [-10.17, 3.04, 10.64], [-10.17, 0.74, 10.86], [-8.32, 4.26, 11.24], [-8.32, 6.54, 11.5], [-8.32, 2.03, 12.12], [-10.17, 4.94, 12.51], [-10.17, 0.42, 13.13], [-10.17, 2.7, 13.32], [-8.32, 6.21, 13.76], [-8.32, 3.91, 13.9], [-8.32, 1.45, 14.54], [-10.14, 5.47, 14.92], [-10.17, 3.03, 15.62], [-10.15, 0.74, 15.76], [-8.32, 4.25, 16.16], [-8.32, 6.53, 16.39], [-8.32, 1.97, 17.01], [-10.22, 5.07, 17.37], [-10.11, 0.45, 18.06], [-10.21, 2.81, 18.11], [-8.31, 6.3, 18.79], [-8.32, 4.05, 18.51], [-8.31, 4.8, 30.97], [-11.08, 3.05, 29.8], [-8.31, 6.56, 27.83], [-11.08, 4.8, 26.71], [-8.31, 4.87, 24.71], [-10.87, 3.06, 23.38], [-8.31, 6.54, 21.95], [-10.4, 4.86, 20.35], [-2.77, 4.8, 30.97], [-5.54, 3.05, 29.8], [-2.76, 6.56, 27.83], [-5.53, 4.8, 26.71], [-2.77, 4.73, 24.6], [-5.75, 3.06, 23.38], [-2.77, 5.93, 20.67], [-6.23, 4.85, 20.36], [-8.31, 1.31, 30.97], [-11.08, 6.55, 29.8], [-8.31, 3.06, 27.83], [-11.08, 1.31, 26.71], [-8.31, 1.28, 24.72], [-0.18, 6.58, 23.43], [-8.32, 1.96, 20.16], [-0.56, 1.35, 20.16], [-2.77, 1.31, 30.97], [-5.54, 6.55, 29.8], [-2.76, 3.06, 27.83], [-5.53, 1.31, 26.71], [-2.76, 1.34, 24.57], [-5.34, 6.58, 23.42], [-2.77, 3.03, 21.58], [-4.99, 1.35, 20.16]], "relaxed_positions_A": [[-4.62, 1.72, 7.43], [-6.47, 4.98, 7.72], [-6.47, 0.44, 8.48], [-6.47, 2.74, 8.27], [-4.62, 6.19, 8.36], [-4.62, 3.92, 8.97], [-4.62, 1.5, 9.75], [-6.47, 5.51, 10.08], [-6.47, 3.04, 10.64], [-6.47, 0.74, 10.86], [-4.62, 4.26, 11.24], [-4.62, 6.54, 11.5], [-4.62, 2.03, 12.12], [-6.47, 4.94, 12.51], [-6.47, 0.42, 13.13], [-6.47, 2.7, 13.32], [-4.63, 6.2, 13.74], [-4.63, 3.92, 13.94], [-4.63, 1.44, 14.56], [-6.51, 5.55, 14.96], [-6.46, 3.07, 15.6], [-6.48, 0.79, 15.86], [-4.61, 4.23, 16.24], [-4.62, 6.56, 16.3], [-4.57, 1.99, 17.05], [-6.37, 5.08, 17.4], [-6.52, 0.48, 18.14], [-6.44, 2.86, 18.17], [-4.59, 6.16, 18.55], [-4.49, 3.89, 18.7], [-0.92, 1.72, 7.43], [-2.77, 4.98, 7.72], [-2.77, 0.44, 8.48], [-2.77, 2.74, 8.27], [-0.92, 6.19, 8.36], [-0.92, 3.92, 8.97], [-0.92, 1.5, 9.75], [-2.77, 5.51, 10.08], [-2.77, 3.04, 10.64], [-2.77, 0.74, 10.86], [-0.92, 4.26, 11.24], [-0.92, 6.54, 11.5], [-0.93, 2.03, 12.12], [-2.77, 4.94, 12.51], [-2.77, 0.42, 13.13], [-2.77, 2.7, 13.32], [-0.92, 6.2, 13.74], [-0.92, 3.92, 13.94], [-0.91, 1.44, 14.56], [-2.77, 5.53, 14.93], [-2.77, 3.07, 15.57], [-2.77, 0.79, 15.8], [-0.94, 4.23, 16.24], [-0.93, 6.56, 16.3], [-0.97, 1.99, 17.05], [-2.77, 5.03, 17.36], [-2.77, 0.41, 18.05], [-2.77, 2.52, 18.68], [-0.96, 6.16, 18.55], [-1.06, 3.89, 18.7], [-8.32, 1.72, 7.43], [-10.17, 4.98, 7.72], [-10.17, 0.44, 8.48], [-10.17, 2.74, 8.27], [-8.32, 6.19, 8.36], [-8.32, 3.92, 8.97], [-8.32, 1.5, 9.75], [-10.17, 5.51, 10.08], [-10.17, 3.04, 10.64], [-10.17, 0.74, 10.86], [-8.32, 4.26, 11.24], [-8.32, 6.54, 11.5], [-8.32, 2.03, 12.12], [-10.17, 4.94, 12.51], [-10.17, 0.42, 13.13], [-10.17, 2.7, 13.32], [-8.32, 6.19, 13.72], [-8.32, 3.9, 13.93], [-8.32, 1.4, 14.58], [-10.13, 5.55, 14.96], [-10.18, 3.07, 15.6], [-10.16, 0.79, 15.86], [-8.32, 4.29, 16.18], [-8.32, 6.53, 16.51], [-8.32, 2.04, 17.03], [-10.27, 5.08, 17.4], [-10.12, 0.48, 18.14], [-10.2, 2.86, 18.17], [-8.32, 6.37, 18.94], [-8.32, 4.14, 18.51], [-8.32, 4.65, 30.75], [-11.09, 2.9, 29.58], [-8.32, 6.41, 27.61], [-11.09, 4.65, 26.49], [-8.32, 4.67, 24.4], [-10.86, 2.85, 23.33], [-8.32, 6.89, 22.06], [-10.38, 4.92, 20.43], [-2.78, 4.65, 30.75], [-5.55, 2.9, 29.58], [-2.77, 6.41, 27.61], [-5.54, 4.65, 26.49], [-2.77, 4.62, 24.49], [-5.77, 2.85, 23.33], [-2.77, 6.11, 20.8], [-6.25, 4.92, 20.43], [-8.32, 1.16, 30.75], [-11.09, 6.4, 29.58], [-8.32, 2.91, 27.61], [-11.09, 1.16, 26.49], [-8.32, 1.1, 24.83], [-0.17, 6.42, 23.42], [-8.32, 2.09, 20.14], [-0.54, 1.38, 20.19], [-2.78, 1.16, 30.75], [-5.55, 6.4, 29.58], [-2.77, 2.91, 27.61], [-5.54, 1.16, 26.49], [-2.77, 1.22, 24.31], [-5.37, 6.42, 23.42], [-2.77, 3.14, 21.52], [-5.01, 1.38, 20.19]], "largest_force_eV_per_A": 0.074}, "notes_on_the_results": {"warnings": ["The joined cell has rearranged, moving an atom of Er in Er by 1.4 Å, and another search could end elsewhere."]}, "run_times": ["structure search with the learned potential PET-MAD and D3 (122 atoms): 212 s on 16 vCPUs (AMD EPYC).", "r²SCAN+rVV10 relaxation of a slab in our DFT code, 7 runs (32 to 122 atoms): 114 to 1,932 s each on 16 vCPUs (AMD EPYC, Intel Xeon).", "r²SCAN+rVV10 single point of a slab in our DFT code, 7 runs (32 to 122 atoms): 181 to 719 s each on 16 vCPUs (Intel Xeon)."]}